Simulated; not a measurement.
{"formula": "Er2ZnS4", "space_group": "Pnma", "property": "large polarons", "method": {"name": "r²SCAN, by Fröhlich's model and Feynman's solution of it, from the band masses, the Born charges and the vibrations at Γ", "program": "our DFT code", "known_error": "In our tests on six simple semiconductors and halides, the electrons' coupling lay within 20% of the value that follows from measurements in five (listed by Devreese, arXiv:cond-mat/0004497) and was half of it in CuCl (whose measured phonon we took from memory), and holes, edges of d or f bands and compounds of Pb, Bi or Po weren't tested; none of those tests used our PAW files with 4f in the core."}, "notes": ["With 4f held in the core, the band edges are those of the other electrons, and the real crystal may have a 4f level between them.", "Masses are in electron masses, at the polar phonons' energy from each band edge, and α is the Fröhlich coupling. The model leaves out short-range forces, which can trap a carrier whatever its α.", "The remaining notes are on the crystal's structure and ground state.", "Er is calculated as trivalent, with its 4f electrons held in the core, so their moment and levels are left out. Its PAW file is pslibrary's, regenerated with an added f projector that was set by agreement with VASP.", "The gap in r²SCAN is usually too narrow, but the 4f levels that are left out, above all Pr's and Tb's, can really lie inside a wide gap, and make the real one narrower still."], "caution": "The crystal's structure or ground state is in some doubt; see the notes after the results.", "values": {"electron_frohlich_coupling": 1.69, "electron_polaron_binding_meV": 62, "electron_polaron_mass_m_e": 0.83, "hole_frohlich_coupling": 1.72, "hole_polaron_binding_meV": 63, "hole_polaron_mass_m_e": 0.92, "mean_longitudinal_polar_phonon_meV": 36}, "structure": {"cell": {"a": 13.372, "b": 7.791, "c": 6.27}, "sites": [["Er", "4a", 0, 0, 0], ["Er", "4c", 0.2343, 0.25, 0.4956], ["Zn", "4c", 0.4083, 0.25, 0.9117], ["S", "4c", 0.0701, 0.25, 0.7434], ["S", "4c", 0.4098, 0.25, 0.2751], ["S", "8d", 0.1681, 0.5132, 0.2443]], "relaxed_in": "r²SCAN", "starting_structure": "a calculated one from the Materials Project"}, "ground_state": {"method": "r²SCAN", "program": "our DFT code", "energy_above_hull_meV_per_atom": 13, "magnetic_order_without_4f_moments": "none"}, "notes_on_the_results": {"notes": ["ε∞ is 5.50 and ε₀ is 13.3, and 1/ε∞ − 1/ε₀, as a mean over directions, is 0.106. The longitudinal polar modes that screen most lie between 31 and 45 meV.", "Electrons, at Γ: the conductivity mass is 0.57, and α uses ⟨√m⟩² = 0.66, over 2 bands. Summed over the polar modes, α is 1.69, and with a mean phonon of 36 meV the length √(ħ/2mω) is 12.6 Å. The polaron is bound by 62.4 meV, and its mass is 0.83. With the band's anisotropy, the coupling is taken to add to the polaron's mass as α = 2.03 would in a round band. The bands' mixing, which is left out, would make the polaron heavier. By direction and band, the masses run from about 0.30 to 2.2 or more, so one mass stands for them only roughly.", "Holes, at Γ: the conductivity mass is 0.63, and α uses ⟨√m⟩² = 0.68. Summed over the polar modes, α is 1.72, and with a mean phonon of 36 meV the length √(ħ/2mω) is 12.5 Å. The polaron is bound by 63.4 meV, and its mass is 0.92. With the band's anisotropy, the coupling is taken to add to the polaron's mass as α = 1.99 would in a round band. By direction and band, the masses run from about 0.28 to 1.1 or more, so one mass stands for them only roughly.", "The remaining notes are on the crystal's structure and ground state.", "Learned potentials relaxed some other structures of this formula and put them higher, and DFT didn't calculate them, so one may still be lower."]}, "run_times": {"this_property": ["Our DFT code, r²SCAN DFPT Γ-point phonons, permittivity and Born charges with their ground state (28 atoms, 24 k-points, 192-point k-mesh for the field's response in a reduced basis): 3.4 min on one H100 GPU.", "Our DFT code, r²SCAN single point with band energies (28 atoms, 18 k-points, bands at 56 k-points): 25 s on 16 vCPUs (Intel Xeon).", "Our DFT code, r²SCAN single point with band energies, 3 runs (28 atoms, 18 k-points): from 36 s (bands at 4 k-points) to 53 s (bands at 7 k-points) on 4 vCPUs (Intel Xeon), summing to 2.3 min.", "Together these used 16 vCPU-minutes and 3.4 min of an H100."]}}